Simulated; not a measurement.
{"formula": "Ca3Ge", "space_group": "Cmcm", "property": "plasma frequency and Fermi velocity", "method": {"name": "r²SCAN", "program": "The DFT code and BoltzTraP2 26.3.1", "known_error": "In our tests on 28 metals, its plasma frequencies missed the measured ones by 13% in the median and were mostly too high, most of all in the magnets Fe and FeSn, at 1.7 and 2.6 times the measured."}, "notes": ["BoltzTraP2 interpolated the bands from 344 irreducible k-points. The sums over the Fermi surface are at 300 K, without spin–orbit coupling. The plasma frequency is Drude's, unscreened. All electrons are taken to have one mean free path λ, which isn't calculated. Correlations that make electrons heavier are left out.", "These are the figures of the magnetic order that is given, and can change much with that order."], "caution": "Some of these results are doubtful; see the notes after them.", "values": {"plasma_frequency_eV": 1.38, "rms_fermi_velocity_1e5_m_per_s": 3.41, "resistivity_times_mean_free_path_1e-16_ohm_m2": 96.3, "lowest_plasma_frequency_eV": 0.79, "highest_plasma_frequency_eV": 1.96, "resistivity_times_mean_free_path_along_best_axis_1e-16_ohm_m2": 51.9, "resistivity_times_mean_free_path_along_worst_axis_1e-16_ohm_m2": 224, "spin_polarisation_of_current_percent": 93}, "structure": {"cell": {"a": 4.4, "b": 12.833, "c": 9.259}, "sites": [["Ca", "4c", 0, 0.0753, 0.25], ["Ca", "8f", 0, 0.3499, 0.0654], ["Ge", "4c", 0, 0.7449, 0.25]], "relaxed_in": "r²SCAN", "starting_structure": "a calculated one from the Alexandria database"}, "ground_state": {"method": "r²SCAN", "program": "dft", "energy_above_hull_meV_per_atom": null, "magnetic_order": "ferrimagnetic"}, "notes_on_the_results": {"notes": ["The plasma frequency is 1.96 eV along b, 1.12 along c and 0.79 along a, with a root mean square of 1.38.", "The resistivity times λ is 51.9 × 10⁻¹⁶ Ω m² along b, 134 along c and 224 along a, with a harmonic mean of 96.3.", "The mean plasma frequency is 1.36 eV for the spin of the positive moments and 0.25 eV for the spin of the negative moments, which add in squares. In these sums the two spins have 0.19 and 0.02 states per eV and atom, with root-mean-square velocities of 3.49 and 2.22 × 10⁵ m/s. With one relaxation time, the current's spin polarisation is 93%, in favour of the spin of the positive moments.", "In this method it has few carriers, whose number rests on a slight overlap of the bands, so these figures are only rough.", "The remaining notes are on the crystal's structure and ground state.", "The spin density's absolute value adds up to 0.98 μB per formula unit, and the moments within atomic spheres, without their signs, to 0.06. Before it's relaxed, this state lies 15.7 meV per atom below the one without spin. DFT often gives a metal weak moments that the real one lacks, so this one's may not be real.", "The energy above the hull has no value, since the competing phases weren't searched for spins that no one atom holds, which could lower them too. The crystal's state without spin lies at least 81 meV per atom above the hull, by our list of measured and predicted phases in the same method, and perhaps much more."]}, "run_times": {"this_property": ["r²SCAN single point with band energies, 5 runs (8 atoms, 400 k-points, spin-polarised): from 90 s (bands at 144 k-points) to 4.5 min (bands at 344 k-points) on 4 vCPUs (Intel Xeon), summing to 15 min.", "BoltzTraP2, band interpolation and Boltzmann transport, 3 runs (8 atoms): from 4 s (12 bands, 66 irreducible k-points) to 10 s (14 bands, 344 irreducible k-points) on 4 vCPUs (AMD EPYC), summing to 18 s.", "Together these used 60 vCPU-minutes."]}}